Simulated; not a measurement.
{"material": "amorphous Si₉₅Al₅ oxynitride with 52% N", "family": "silicate glasses and oxynitrides", "design": {"base": "Si", "second": "Al", "second_percent": 5, "third": null, "third_percent": 0, "fourth": null, "fourth_percent": 0, "nitrogen": 52}, "nominal_atomic_percent": {"Al": 1.95, "N": 31.75, "O": 29.3, "Si": 37.0}, "method": "One cell of this glass, which learned potentials quenched from the melt and DFT then relaxed. One cell's values scatter about the glass's. Springs kept the hot anions from pairing. So fast a quench leaves more disorder than a real glass has, and the composition may really crystallise or unmix. VASP then calculated the cells in r²SCAN+rVV10 at one k-point, without spin. A cell counts as relaxed if no force is over 0.15 eV/Å. A learned potential proposes how the ions follow a strain or a field, and directions in which it slides are pinned. That can leave one cell's modulus a fifth too high. The moduli are Voigt's averages, an upper bound. Neighbours are counted within 1.32 times the cation's usual distance to its three nearest anions, and their means are over the cations. The mean bond length averages each kind of bond's median. The formation energy is from the elements' crystals and molecules, whose runs had their own cutoff and k-meshes, with no correction. The electrons' responses are plain r²SCAN's. The spectrum is of independent electrons on a finer mesh, with the empty bands raised by HSE06's shift. Tauc's line is fitted where α is 30,000 to 200,000 per cm, and no gap is given where it ends well below the cells' lowest transitions. The index is at 633 nm, from ε∞ in a finite field, with that spectrum's dispersion.", "check_against_measurements": {"summary": "Against measurements on dense films and bulk glasses of oxides and oxynitrides, this method's mean error, and its root-mean-square error in a change, were: density 1% low and 5% (45 cases); Young's modulus 18% low and 21% (29 cases); index 1% high and 3% (34 cases); dielectric constant κ 3% low and 37% (76 cases); Tauc gap 13% low and 23% (31 cases, and 1 with no value). Over amorphous materials of all sorts, they were 1% high and 2% for 50 bond lengths, and 1% high and 13% for 53 coordination numbers. No formation energy or thermal conductivity was compared.", "properties": {"density": {"bar": "met", "least_change_taken_as_resolved": "12%"}, "Young's modulus": {"bar": "missed, with an error in a change of 21% (23% among films), against a bar of 11% and 64% for predicting no change", "least_change_taken_as_resolved": "26%"}, "refractive index": {"bar": "missed, with an error in a change of 4.1% among films, against a bar of 3.5% and 19% for predicting no change", "least_change_taken_as_resolved": "7%"}, "dielectric constant κ": {"bar": "missed, with an error in a change of 37% (45% among films), against a bar of 15% and 90% for predicting no change", "least_change_taken_as_resolved": "57%"}, "Tauc gap": {"bar": "missed, with an error in a change of 23%, against a bar of 9% and 39% for predicting no change", "least_change_taken_as_resolved": "26%"}, "mean bond length": {"bar": "missed, with an error in a change of 2.7% among films, against a bar of 2% and 22% for predicting no change", "least_change_taken_as_resolved": "4%"}, "mean coordination number": {"bar": "missed, with an error in a change of 13% (15% among films), against a bar of 10% and 69% for predicting no change", "least_change_taken_as_resolved": "17%"}}}, "atoms_in_the_cell": {"Al": 2, "N": 32, "O": 29, "Si": 37}, "density_g_per_cm3": 2.868, "youngs_modulus_gpa": 175.913, "mean_coordination": 4.051, "mean_bond_length_angstrom": 1.714, "formation_energy_ev_per_atom": -1.876, "bulk_modulus_gpa": 110.487, "shear_modulus_gpa": 71.241, "failures": [], "structure_from_the_learned_potential": {"cubic_cell_side_angstrom": 10.511, "positions_angstrom": {"Al": [[3.861, 3.327, 8.506], [7.375, 3.886, 0.117]], "N": [[0.017, 7.22, 3.804], [6.093, 6.459, 6.893], [3.253, 1.796, 5.567], [0.288, 1.793, 6.134], [9.089, 4.448, 0.737], [1.547, 4.224, 1.182], [4.027, 10.037, 9.662], [8.646, 2.792, 4.476], [7.101, 2.344, 9.569], [8.678, 0.504, 5.519], [6.637, 7.444, 9.369], [1.354, 10.416, 10.244], [2.938, 4.863, 9.342], [2.829, 6.283, 2.99], [4.319, 6.754, 0.358], [1.884, 7.31, 0.297], [6.104, 1.43, 5.492], [6.799, 5.786, 1.068], [0.587, 9.233, 1.944], [8.771, 9.28, 3.265], [7.272, 0.971, 2.995], [6.731, 10.24, 9.207], [8.326, 2.951, 7.127], [5.465, 5.584, 3.325], [3.274, 9.034, 1.587], [3.171, 2.321, 9.922], [6.898, 4.738, 8.948], [6.482, 3.255, 1.647], [9.378, 0.854, 8.703], [10.203, 1.035, 3.109], [5.248, 3.465, 7.265], [8.819, 0.405, 0.625]], "O": [[4.186, 4.264, 1.209], [2.724, 3.56, 3.569], [3.037, 7.311, 8.267], [8.537, 5.536, 3.213], [9.408, 5.159, 5.577], [0.525, 4.67, 3.596], [2.255, 3.272, 7.474], [0.193, 2.192, 0.261], [0.288, 4.148, 9.232], [9.228, 7.191, 1.41], [1.234, 9.697, 4.464], [8.165, 8.749, 7.565], [0.514, 8.028, 8.061], [9.098, 8.524, 9.682], [5.909, 8.661, 1.03], [4.733, 2.016, 3.259], [2.339, 0.974, 3.007], [5.241, 9.086, 7.188], [4.605, 7.648, 4.937], [5.266, 0.649, 1.212], [9.765, 8.602, 5.78], [8.796, 6.386, 8.028], [2.126, 0.771, 7.903], [6.818, 4.412, 5.463], [1.838, 7.688, 5.855], [4.074, 5.214, 5.521], [7.032, 8.615, 5.26], [1.244, 5.655, 7.286], [4.717, 1.106, 7.77]], "Si": [[0.062, 3.805, 0.34], [8.7, 0.298, 2.362], [2.71, 0.688, 9.467], [9.855, 8.173, 2.531], [4.853, 1.891, 6.325], [7.423, 1.507, 4.617], [3.251, 2.063, 3.827], [9.439, 7.873, 8.179], [1.528, 4.499, 8.331], [1.052, 10.498, 3.06], [5.749, 7.975, 6.069], [8.335, 3.929, 5.671], [5.511, 4.963, 6.241], [9.877, 5.661, 4.096], [9.294, 1.483, 7.116], [1.72, 9.014, 0.689], [4.24, 6.213, 4.159], [1.707, 7.201, 7.363], [1.932, 4.742, 2.801], [6.965, 3.262, 8.168], [8.457, 5.757, 1.606], [5.943, 1.76, 2.198], [2.961, 3.76, 0.327], [8.47, 9.303, 5.014], [5.977, 7.133, 0.385], [7.864, 0.892, 9.719], [5.196, 10.18, 8.398], [10.308, 0.733, 10.211], [4.66, 9.725, 0.792], [5.641, 4.688, 1.995], [3.164, 7.269, 1.588], [1.924, 1.801, 6.666], [7.141, 6.229, 8.272], [7.572, 8.809, 9.111], [9.88, 1.64, 4.649], [3.082, 6.607, 9.74], [0.638, 8.286, 4.966]]}}, "structure_relaxed_by_dft": {"cubic_cell_side_angstrom": 10.51, "positions_angstrom": {"Al": [[3.894, 3.258, 8.527], [7.371, 3.908, 0.109]], "N": [[0.024, 7.213, 3.792], [6.087, 6.48, 6.888], [3.26, 1.789, 5.562], [0.296, 1.796, 6.13], [9.092, 4.448, 0.731], [1.544, 4.229, 1.184], [4.022, 10.042, 9.663], [8.634, 2.789, 4.479], [7.099, 2.358, 9.568], [8.689, 0.496, 5.514], [6.63, 7.454, 9.365], [1.341, 10.402, 10.242], [2.957, 4.845, 9.349], [2.821, 6.275, 2.996], [4.319, 6.746, 0.361], [1.88, 7.297, 0.299], [6.126, 1.407, 5.542], [6.803, 5.782, 1.055], [0.575, 9.233, 1.944], [8.77, 9.281, 3.272], [7.266, 0.97, 3.001], [6.724, 10.257, 9.2], [8.338, 2.957, 7.128], [5.452, 5.603, 3.306], [3.266, 9.03, 1.585], [3.154, 2.303, 9.944], [6.901, 4.749, 8.939], [6.484, 3.253, 1.638], [9.374, 0.857, 8.703], [10.204, 1.034, 3.11], [5.255, 3.481, 7.263], [8.815, 0.416, 0.627]], "O": [[4.186, 4.255, 1.22], [2.723, 3.547, 3.562], [3.048, 7.301, 8.269], [8.535, 5.531, 3.203], [9.41, 5.164, 5.578], [0.521, 4.655, 3.607], [2.278, 3.247, 7.487], [0.201, 2.189, 0.254], [0.309, 4.142, 9.227], [9.219, 7.196, 1.406], [1.229, 9.694, 4.465], [8.161, 8.765, 7.549], [0.52, 8.013, 8.056], [9.091, 8.548, 9.671], [5.903, 8.66, 1.032], [4.749, 2.016, 3.279], [2.343, 0.97, 3.004], [5.232, 9.117, 7.182], [4.589, 7.657, 4.938], [5.269, 0.654, 1.21], [9.763, 8.575, 5.778], [8.795, 6.4, 8.021], [2.112, 0.759, 7.905], [6.822, 4.43, 5.472], [1.843, 7.679, 5.852], [4.07, 5.217, 5.516], [7.019, 8.628, 5.259], [1.277, 5.634, 7.279], [4.695, 1.149, 7.793]], "Si": [[0.066, 3.804, 0.338], [8.702, 0.303, 2.367], [2.695, 0.677, 9.473], [9.848, 8.174, 2.531], [4.857, 1.909, 6.324], [7.42, 1.495, 4.626], [3.256, 2.053, 3.827], [9.441, 7.888, 8.169], [1.56, 4.484, 8.335], [1.051, 10.494, 3.056], [5.733, 7.993, 6.067], [8.336, 3.931, 5.669], [5.509, 4.979, 6.241], [9.874, 5.659, 4.092], [9.3, 1.49, 7.116], [1.705, 9.0, 0.689], [4.227, 6.218, 4.154], [1.718, 7.187, 7.358], [1.928, 4.736, 2.806], [6.976, 3.273, 8.163], [8.459, 5.757, 1.596], [5.945, 1.76, 2.203], [2.959, 3.752, 0.336], [8.468, 9.296, 5.018], [5.974, 7.135, 0.38], [7.861, 0.905, 9.722], [5.185, 10.201, 8.404], [10.303, 0.729, 10.21], [4.65, 9.727, 0.799], [5.645, 4.688, 1.99], [3.168, 7.263, 1.594], [1.928, 1.791, 6.661], [7.14, 6.242, 8.262], [7.558, 8.823, 9.097], [9.879, 1.645, 4.645], [3.077, 6.593, 9.745], [0.643, 8.274, 4.959]]}}, "run_times": ["melt and quench on the learned potential PET-MAD-S 1.6 (with VASP's single points, to correct its pressure), 6 runs (100 to 103 atoms): 3,678 to 7,796 s each on 4 vCPUs (Intel Xeon).", "r²SCAN+rVV10 relaxation in VASP, 6 runs (100 to 103 atoms): 203 to 401 s each on 16 vCPUs (AMD EPYC).", "r²SCAN response to a field in VASP, 4 runs (100 to 103 atoms): 481 to 1,206 s each on 16 vCPUs (AMD EPYC, Intel Xeon).", "r²SCAN+rVV10 force constants in VASP, 4 runs (100 to 103 atoms): 347 to 858 s each on 16 vCPUs (AMD EPYC, Intel Xeon).", "r²SCAN+rVV10 elastic constants in VASP, 6 runs (100 to 103 atoms): 566 to 993 s each on 16 vCPUs (AMD EPYC, Intel Xeon).", "HSE06 levels in VASP, 4 runs (100 to 103 atoms): 84 to 143 s each on 16 vCPUs (AMD EPYC, Intel Xeon).", "r²SCAN optical spectrum in VASP, 4 runs (100 to 103 atoms): 413 to 658 s each on 16 vCPUs (AMD EPYC, Intel Xeon)."]}